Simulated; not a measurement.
{"film": "amorphous Na₂Si₂O₅", "guest": "Li", "method": "Plane-wave PAW DFT in our DFT code, at Γ, in fixed periodic cells with one added atom of the guest. Many starts were proposed by a learned potential, and r²SCAN found every structure here, with a cutoff of 330 eV, coarse grids and a held total spin. Energies are single points at those structures, with a free spin and the program's search for lower electronic states, in r²SCAN, r²SCAN+rVV10 and PBEsol at 570 eV, and in HSE06 and DD-PBE0 at 510 eV. (The cutoffs are smooth, and the program's warnings quote their upper ends, 10% higher.) Another method may prefer another site, spin or path than r²SCAN's. DD-PBE0 is PBE0 with 1/ε∞ of exact exchange, here 0.44. A full shell with a wide gap was tested for a magnetic state only in r²SCAN. There is no spin–orbit coupling, and no thermal or zero-point term. A cell's highest filled and lowest empty Kohn–Sham levels are given where they lie at the guest, shifted for its images, which can put them outside the gap.", "cells": "The film is modelled by 6 periodic cells, with no surface, which were chosen from 8 for a low energy, a wide gap and few dangling bonds. First the learned potential PET-MAD-S 1.6 quenched them from the melt at a median rate of about 70 K/ps, with springs to keep hot anions from pairing. r²SCAN, in an earlier build of our DFT code, then aged each by keeping whichever of over 100 local disturbances lowered it, and r²SCAN+rVV10 relaxed it to zero stress. This record uses 2 of them.", "check_against_measurements": "We found no measured energy of solution or charge level to check these against. Ten ions' bonds in silica, two silicate glasses and As₂Se₃ were a mean of 3.7% from those in X-ray absorption, and mostly too long, which missed our mark of 3%. The measured ions have compensating charges nearby, which these lack, and six are in a glass of another composition.", "known_errors": "Cells scatter by a median 0.14 eV, and in 10 trials another seed's first search moved the stablest energy by a mean of 0.15 eV (each about 6% of a typical one), and at worst by 0.65 eV. In cells four times as large, 9 energies at charge +1 moved by a mean of 0.02 eV (about 1%), 16 at +2 by 0.10 eV (2%), and 10 at higher charges by 0.25 eV (5%), and at worst by 0.53 eV. About a tenth of charged sites have a potential that is centred away from the guest, and can be further off. VASP's r²SCAN, at the same structures, differed from 21 energies of solution by a mean of 0.04 eV (1.5%). A search twice as hard found a site over 0.1 eV lower for 16 of 81 charges, and ended that much higher for 3. Real films have rarer and deeper sites, and other defects, than a few small cells do, and their density may differ.", "film_alone": {"atoms_in_a_cell": {"Na": 24, "O": 60, "Si": 24}, "density_g_per_cm3": 2.49, "r²SCAN_permittivity_at_Γ_as_a_median_of_three_cells": {"static": 5.92, "optical": 2.27}, "gap_at_Γ_eV": {"r²SCAN": 4.28, "r²SCAN+rVV10": 4.16, "PBEsol": 3.69, "HSE06": 5.36, "DD-PBE0": 8.0}}, "definitions": "An energy of solution is that of moving one atom from its own crystal (bcc Li, relaxed in each semilocal method on a dense mesh), or from the vacuum, to the lowest site found in a cell. Any electrons go to or from the middle of that method's gap. A real contact sets another Fermi level, and each eV higher adds the charge × 1 eV, so a negative energy needn't mean that the metal dissolves. A charge is the whole cell's, and needn't be the guest's oxidation state. Its images are corrected by Kumagai and Oba's scheme. Charges from 0 to +1 were tried. A learned potential relaxed over 100 starts in a cell, in its voids and its bonds, and at each charge r²SCAN relaxed the lowest few and some others. The guest replaces no atom, so a slow reaction with the film could end lower. A charge has values only if r²SCAN leaves no loose electron, hole or spin in the film in at least half of the cells, though the film's own bonds may take up or give a pair of electrons. A level under 0 or over the gap lies in a band. Two of the film's atoms count as bonded up to 0.33 Å over their covalent radii's sum, unless both are Si, Ge, B or P and they share two or more N, O or C neighbours. A bond is listed as broken or made only if their distance also changes by over 0.5 Å, and a metal's contacts with metals, Si or Ge aren't listed.", "stablest_charge_at_mid-gap": {"r²SCAN": "+1", "r²SCAN+rVV10": "+1", "PBEsol": "+1", "HSE06": "+1", "DD-PBE0": "+1"}, "its_mean_energy_of_solution_eV": {"from_its_crystal": {"r²SCAN": -2.22, "r²SCAN+rVV10": -2.31, "PBEsol": -2.15}, "from_the_free_atom": {"r²SCAN": -3.8, "r²SCAN+rVV10": -3.93, "PBEsol": -3.83, "HSE06": -4.03, "DD-PBE0": -4.3}}, "references'_moments_μB": {"the_free_atom": 1.0}, "methods_agree_on": {"the_sign_from_its_crystal": true, "the_sign_from_the_free_atom": true}, "by_charge": {"+1": {"mean_from_its_crystal_eV": {"r²SCAN": -2.22, "r²SCAN+rVV10": -2.31, "PBEsol": -2.15}, "mean_from_the_free_atom_eV": {"r²SCAN": -3.8, "r²SCAN+rVV10": -3.93, "PBEsol": -3.83, "HSE06": -4.03, "DD-PBE0": -4.3}, "r²SCAN_lowest_sites": {"cell 1": {"from_its_crystal_eV": -2.27, "charge_correction_in_that_eV": 0.28, "film's_bonds_changed": {"broken": {"Na–O": 3}, "made": {"Na–O": 2}}, "neighbours_Å": "O 1.87, O 1.95, O 1.99, O 2.01", "guest's_Bader_charge_e": 0.89, "cell's_moment_μB": 0, "atoms_within_3.6_Å_of_the_guest_xyz": "O -1.03 -1.12 -1.09; O -1.26 0.67 1.34; O 1.31 0.96 -1.15; O 1.29 -1.40 0.63; Na 1.05 -1.74 -1.86; Si 1.26 -1.15 2.19; Na -1.09 -2.50 0.59; Si -1.69 -0.46 -2.34; Si 0.58 1.48 -2.46; Si -1.26 0.00 2.77; O -0.29 -1.37 2.76; O 1.60 0.43 2.62; Na 1.88 2.35 0.88; Na 3.16 -0.22 -0.19; O -0.49 0.40 -3.13; Na -1.47 2.87 0.84; O -2.87 0.64 -1.89; O -0.31 2.81 -2.07"}, "cell 2": {"from_its_crystal_eV": -2.17, "charge_correction_in_that_eV": 0.21, "film's_bonds_changed": {"broken": {"Na–O": 6}, "made": {"Na–O": 6}}, "neighbours_Å": "O 1.85, O 1.92, O 1.94, O 2.15", "guest's_Bader_charge_e": 0.9, "cell's_moment_μB": 0, "atoms_within_3.6_Å_of_the_guest_xyz": "O -0.80 -1.48 -0.77; O 0.96 0.04 1.66; O -0.37 1.89 -0.21; O 1.69 0.57 -1.20; Si 1.13 2.10 -0.72; Na -2.61 -1.33 0.70; Na 1.26 -2.77 -0.62; Si -1.04 -1.83 -2.30; Si 0.85 -0.94 2.88; Na 0.51 2.43 2.00; Na 3.04 0.74 1.05; O 0.28 -2.41 2.45; O 2.20 2.64 0.30; O -0.99 -0.50 -3.37"}}}}, "charges_with_no_value": {"0": "In r²SCAN an electron lies in the film, away from the guest, in most or all of the cells."}, "run_times": ["the guest's starting places, by geometry alone, 2 runs: 18 s each on 4 vCPUs (Intel Xeon).", "relaxations with a learned potential, and not DFT, 8 runs (109 atoms): 6 to 43 s each on one shared H100.", "relaxations at each charge, in r²SCAN at the searches' cutoff, in our DFT code, 2 runs (109 atoms): 383 to 426 s each on 8 vCPUs (AMD EPYC).", "single points in r²SCAN, then r²SCAN+rVV10, then PBEsol, with the search for lower states, in our DFT code, 4 runs (108 to 109 atoms): 43 to 182 s each on 8 vCPUs (AMD EPYC, Intel Xeon).", "single points in HSE06, then DD-PBE0, with the search for lower states, in our DFT code, 2 runs (108 atoms): 13 to 14 s each on one H200.", "single points in HSE06, then DD-PBE0, with the search for lower states, in our DFT code, 2 runs (109 atoms): 17 to 18 s each on one H100.", "relaxations of the film with the guest taken out, in r²SCAN at the searches' cutoff, in our DFT code, 2 runs (108 atoms): 200 to 209 s each on 4 vCPUs (AMD EPYC, Intel Xeon).", "relaxations at each charge, in r²SCAN at the searches' cutoff, in our DFT code: 3 s on 4 vCPUs (AMD EPYC).", "single points in r²SCAN, with the search for lower states, in our DFT code (108 atoms): 59 s on 8 vCPUs (Intel Xeon).", "the free atom in r²SCAN, in our DFT code (1 atoms): 29 s on 8 vCPUs (AMD EPYC).", "the free atom in r²SCAN+rVV10, in our DFT code (1 atoms): 35 s on 8 vCPUs (AMD EPYC).", "the free atom in PBEsol, in our DFT code (1 atoms): 17 s on 8 vCPUs (AMD EPYC).", "the free atom in HSE06, in our DFT code (1 atoms): 22 s on 8 vCPUs (AMD EPYC).", "the free atom in DD-PBE0, in our DFT code (1 atoms): 36 s on 8 vCPUs (AMD EPYC).", "the guest's own crystal, relaxed in r²SCAN, in our DFT code (1 atoms): 8 s on 8 vCPUs (AMD EPYC).", "the guest's own crystal, relaxed in r²SCAN+rVV10, in our DFT code (1 atoms): 10 s on 8 vCPUs (AMD EPYC).", "the guest's own crystal, relaxed in PBEsol, in our DFT code (1 atoms): 7 s on 8 vCPUs (AMD EPYC)."]}